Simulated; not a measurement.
{"formula": "FePt", "space_group": "P4/mmm", "property": "relaxed structure and ground state", "method": {"name": "optB86b-vdW", "program": "VASP 6.6.1", "in_general": "The crystal is relaxed with density functional theory in VASP, a plane-wave PAW code, using optB86b-vdW, a nonlocal van der Waals functional, with spin. DFT starts from a learned potential's guess (PET-MAD or PET-OMat) where that lies near the starting structure, and from the starting structure too where the guess goes far. A few collinear magnetic orders are tried wherever a moment survives, and the relaxation keeps the starting symmetry unless such an order lowers it. All this is at 0 K, for perfectly ordered crystals, without zero-point energy, spin–orbit coupling or a Hubbard U. VASP gives the energies, forces and stresses, and our own optimiser moves the atoms and the cell, with the stress corrected for the finite cutoff.", "caveats": ["This functional's exchange is a GGA's, which makes a magnetic insulator's gap far too narrow, or closes it. In our test rev-vdW-DF2 gave NiCl₂ 1.0 eV, where HSE06 gave 4.2."]}, "notes": ["This functional's exchange is a GGA's, which makes a magnetic insulator's gap far too narrow, or closes it. In our test rev-vdW-DF2 gave NiCl₂ 1.0 eV, where HSE06 gave 4.2."], "caution": "Some of these results are doubtful; see the notes after them.", "structure": {"cell": {"a": 2.736, "c": 3.648}, "sites": [["Fe", "1a", 0, 0, 0], ["Pt", "1d", 0.5, 0.5, 0.5]], "relaxed_in": "optB86b-vdW", "starting_structure": "a measured one from the Crystallography Open Database", "before_relaxation": {"space_group": "P4/mmm", "cell": {"a": 2.722, "c": 3.7}, "sites": [["Fe", "1a", 0, 0, 0], ["Pt", "1d", 0.5, 0.5, 0.5]]}}, "values": {"volume_Å3_per_atom": 13.66, "density_g_per_cm3": 15.26, "band_gap_eV": 0.0, "magnetic_order": "antiferromagnetic", "net_spin_moment_μB_per_formula_unit": 0.0, "largest_atomic_spin_moment_μB": 2.95}, "measured": ["Measured at an unlisted temperature: a = 2.722 Å and c = 3.700 Å (Yuasa et al., Journal of the Physical Society of Japan 63, 3129, 1994; COD 1540807). The relaxed volume is 0.4% smaller."], "notes_on_the_results": {"notes": ["Relaxed FePt: space group P4/mmm, 2 atoms in the primitive cell, 13.66 Å³ per atom, 15.26 g/cm³", "Neighbours: Fe has 8 Pt at 2.66 Å and 4 Fe at 2.74 Å [cuboctahedron]. Pt has 8 Fe at 2.66 Å and 4 Pt at 2.74 Å [cuboctahedron].", "Elemental Fe couldn't be calculated in optB86b-vdW, so there is no formation energy.", "Magnetism: undecided, since the lowest states are too close to rank with confidence. One has a net moment of 3.3 μB per formula unit, and the results here are for another, which is antiferromagnetic, with no net moment. Spins are parallel out to 2.74 Å, and opposed in all of the Fe–Fe pairs at 3.65 Å and in none at 3.87 Å. The spins form alternating (001) layers, 3.6 Å apart. The moments within atomic spheres, whose radii are about 0.4 of each atom's shortest bond and so grow with it, are Fe ±2.95 μB.", "This is the lowest state found from ten collinear starts. On the structure relaxed from parallel spins, rougher runs with fewer k-points give the states these energies in meV per Fe, by the share of Fe–Fe pairs that are opposed: parallel, 0; this order (none at 2.71 Å, all at 3.73 Å and none at 3.83 Å), +3.8; half at 2.71 Å, none at 3.73 Å and all at 3.83 Å, +23; 1/4 at 2.71 Å, none at 3.73 Å and half at 3.83 Å, +34; all at 2.71 Å, all at 3.73 Å and none at 3.83 Å, +67. With each relaxed and with the full k-points, this state lies 3.7 meV per Fe below parallel spins. The list leaves out further states, from +106 up.", "Band gap (optB86b-vdW): none, so it is a metal. The density of states at the Fermi level, averaged over about 0.1 eV, is 0.75 per eV per atom."]}, "run_times": {"this_calculation": ["VASP, optB86b-vdW single point, 15 runs (light settings): from 11 s (2 atoms, 150 k-points, spin-polarised) to 3.1 min (8 atoms, 360 k-points, spin-polarised) on 16 vCPUs, summing to 15 min.", "The learned potential PET-OMat, finite-difference Hessian to precondition DFT's relaxation, 5 runs: from 8 s (2 atoms) to 11 s (4 atoms) on 4 vCPUs (AMD EPYC), summing to 48 s.", "VASP, optB86b-vdW relaxation, 5 runs (spin-polarised): from 1.7 min (2 atoms, 1,694 k-points, 3 steps) to 5.2 min (4 atoms, 1,960 k-points, 3 steps) on 16 vCPUs, summing to 15 min.", "VASP, optB86b-vdW single point with band energies (4 atoms, 1,960 k-points, bands at 205 k-points, spin-polarised): 2.2 min on 16 vCPUs (AMD EPYC).", "Together these used 8.6 vCPU-hours."]}}